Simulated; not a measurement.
{"what": "Decomposition of RuCl3 in the gas", "formula": "RuCl3", "about": "The first step by which one uncharged molecule falls into two, in the gas, which competes with atomic layer deposition. Routes of several steps, chains of radicals, reactions between molecules and those on surfaces weren't searched, and any of them can be far faster. The molecule is a precursor, a co-reactant or a possible by-product of a cycle that deposits a conductor, and may never have been made. Formulas show which atoms are joined, and no multiple bonds.", "method": {"program": "The DFT code, in Gaussian basis sets, with all electrons and scalar relativity (X2C), but for the values that are marked as in plane waves.", "search": "The learned potential OrbMol-v2 searched each species' shapes, conformers and spins. It also ranked the breaking of every bond outside a ring, and the usual eliminations, in which an atom or group moves through a ring of up to six to another that then leaves. It sought the saddles of up to six with low products. DFT followed the loss of each ligand from a metal, and what the potential found likeliest of the rest. Retro-ene steps, those that break two bonds of a ring, and most within one alkyl group weren't searched.", "structures": "The lowest few forms of each low spin, and the saddles, were relaxed in PBE0-D3(BJ), which also gave the harmonic vibrations. That used x2c-TZVPPall on C and H, and the energies' basis on other atoms.", "energies": "Single points on those structures, each with a search for lower electronic states, in x2c-TZVPPall (quadruple zeta from K on) with added diffuse functions, and with no counterpoise correction. Open shells are unrestricted, and so is a singlet where that lowers it. Each species has the spin that is lowest in ωB97M-V, which is the main method, and a saddle has the molecule's. ωB97M(2) is a double hybrid, which can fail badly for a partly filled d shell.", "CCSD(T)": "On restricted Hartree–Fock orbitals, in x2c-TZVPPall, plus MP2's change on going to x2c-QZVPPall with added diffuse functions. Hf to Hg instead have cc-pwCVTZ-PP and cc-pwCVQZ-PP, with core potentials. The valence is correlated, with any shells just under it. It isn't extrapolated to a complete basis.", "plane_waves": "Four functionals that are used on metals' surfaces are shown for comparison, and enter no rate. They are PAW single points on the same structures and spins, with 10 Å or more between periodic images, and cutoffs centred on 510 or 570 eV. RPBE has no dispersion, and optB88-vdW is close kin to rev-vdW-DF2, so their agreement shows little.", "thermal_terms": "An ideal gas of rigid rotors with unscaled harmonic vibrations, in one conformer. The entropy of modes under about 100 cm⁻¹ is damped by Grimme's formula. All the methods share these terms, and the spin–orbit shift.", "charges_and_bond_orders": "Intrinsic charges come from the DFT code's own form of intrinsic atomic orbitals, and bond orders are Wiberg–Mayer indices in similar orbitals.", "rates": "A channel with a saddle has transition-state theory's rate, with no tunnelling. One without is a rough ceiling, as no path was calculated: the equilibrium constant, times the rate at which its products would rejoin at every collision of hard spheres 5 Å across. That ceiling and kT/h cap every channel. A barrier to rejoining, a change of spin or the need to line up can make the real rate lower by powers of ten. Each is then slowed to 100 Pa of N2 by Lindemann and Hinshelwood's formula, with strong collisions and harmonic states. They're forward rates alone, and an error of 10 kJ/mol changes one 8-fold at 300 °C. The shared entropies' error can be tenfold too, and isn't in the spread."}, "check_against_measurements": "On 30 measured transition metals' bond enthalpies (nearly all to F, Cl or methyl, and none of them to Zr or Hf), ωB97M-V is off by a mean of 18 kJ/mol (4.8%), and passes the marks that were set beforehand. Those had too few cases like this molecule's fastest channel to check it. Against 5 measured rates of silanes' and aluminium alkyls' eliminations at high pressure, the rates were off by a mean factor of 18.1 in ωB97M-V, 19.8 in PBE0-D3(BJ) and 86.0 in r²SCAN-D4. As free-energy barriers, in ωB97M-V, 8 differences between them of over 0.2 eV (0.68 on average) were 29% off, and 100% had the right sign. So ωB97M-V missed our pass mark (tenfold, with differences under 50% off and 85% right in sign). No transition metal's rate was checked, nor the slowing at low pressure.", "searched": {"starts_of_the_molecule": 66, "channels_ranked_by_the_learned_potential": 2, "saddles_sought": 0, "saddles_that_it_found": 0}, "doubts": ["Some of these results are doubtful; see the notes after them."], "channels": [{"reaction": "RuCl3 → RuCl2 + Cl", "how": "a ligand leaves the metal", "products_less_the_molecule": {"enthalpy_at_298_K_kJ_per_mol": {"ωB97M-V": 228.7, "PBE0-D3(BJ)": 242.4, "r²SCAN-D4": 276.1, "ωB97M(2)": 240.1, "CCSD(T)": 227.9}, "agreement": "They agree on its sign, and span 48 kJ/mol, or 21% of ωB97M-V's.", "the_same_in_plane_waves": {"rev-vdW-DF2": 298.8, "r²SCAN+rVV10": 280.3, "optB88-vdW": 291.7, "RPBE": 258.3}, "spin–orbit_shift_within_those_kJ_per_mol (self-consistent two-component PBE0's)": -3.7, "PBE0-D3(BJ)_entropy_at_298_K_and_1_bar_J_per_mol_K": 103}, "ceiling_on_the_forward_rate_at_300_°C": {"log10_per_s_in_100_Pa_of_N2": {"ωB97M-V": -8.0, "PBE0-D3(BJ)": -9.2, "r²SCAN-D4": -12.0, "ωB97M(2)": -9.0, "CCSD(T)": -8.0}, "in_ωB97M-V": {"at_high_pressure": {"log10_per_s": -5.6, "Arrhenius_energy_kJ_per_mol": 229, "log10_of_the_prefactor_per_s": 15.3}, "log10_of_the_share_of_10_Pa_of_this_reactant_that_this_step_alone_would_split_at_equilibrium": -5.7}}}], "these_channels_together": {"conditions": "10 Pa of the vapour in 100 Pa of N2. In ωB97M-V at 300 °C the fastest is RuCl3 → RuCl2 + Cl, which has only a ceiling. It's for single molecules, with no oligomer counted.", "fastest_of_them_at_300_°C": "the same in every method", "log10_of_the_ceiling_on_the_forward_rate_per_s": {"100 °C": {"ωB97M-V": -18.4, "PBE0-D3(BJ)": -20.2, "r²SCAN-D4": -24.7, "ωB97M(2)": -19.9, "CCSD(T)": -18.3}, "200 °C": {"ωB97M-V": -12.1, "PBE0-D3(BJ)": -13.5, "r²SCAN-D4": -16.9, "ωB97M(2)": -13.2, "CCSD(T)": -12.0}, "300 °C": {"ωB97M-V": -8.0, "PBE0-D3(BJ)": -9.2, "r²SCAN-D4": -12.0, "ωB97M(2)": -9.0, "CCSD(T)": -8.0}, "400 °C": {"ωB97M-V": -5.3, "PBE0-D3(BJ)": -6.2, "r²SCAN-D4": -8.5, "ωB97M(2)": -6.0, "CCSD(T)": -5.2}}, "spread_across_methods_in_powers_of_ten": {"100 °C": 6.3, "200 °C": 4.9, "300 °C": 4.0, "400 °C": 3.3}, "°C_at_which_the_ceiling_on_the_forward_rate_reaches_0.01_per_s": {"ωB97M-V": 580, "PBE0-D3(BJ)": 630, "r²SCAN-D4": 755, "ωB97M(2)": 620, "CCSD(T)": 575}, "°C_at_which_RuCl3 → RuCl2 + Cl_alone_would_split_1%_of_10_Pa_of_its_reactant_at_equilibrium": {"ωB97M-V": 605, "PBE0-D3(BJ)": 660, "r²SCAN-D4": 785, "ωB97M(2)": 650, "CCSD(T)": 605}}, "species": [{"species": "RuCl3", "spin_in_ωB97M-V": "quartet", "spins_relaxed_in_DFT": ["doublet", "quartet", "sextet"], "other_low_spins'_electronic_energies_over_it_kJ_per_mol": {"sextet": {"ωB97M-V": 38.8, "PBE0-D3(BJ)": 29.3, "r²SCAN-D4": 30.5, "ωB97M(2)": 42.1}, "doublet": {"ωB97M-V": 37.7, "PBE0-D3(BJ)": 43.4, "r²SCAN-D4": 49.8, "ωB97M(2)": 35.3}}, "in_PBE0-D3(BJ)": {"ligands": [{"ligand": "Cl", "count": 2, "distances_Å": {"Ru–Cl": [2.204]}, "summed_bond_order": 0.86, "intrinsic_charge_e": -0.36}, {"ligand": "Cl", "count": 1, "distances_Å": {"Ru–Cl": [2.165]}, "summed_bond_order": 1.06, "intrinsic_charge_e": -0.22}], "centre's_charge_e": {"intrinsic": 0.94, "Bader": 1.19}, "dipole_moment_D": 0.6, "highest_filled_level_eV": -7.97, "orbital_gap_eV": 3.34, "zero_point_energy_kJ_per_mol": 9.0, "entropy_at_298_K_J_per_mol_K": 353, "atoms_Å": "Ru 0.000 0.000 0.000; Cl 1.279 0.752 1.629; Cl -1.975 -0.211 -0.954; Cl 1.357 -1.055 -1.317"}}, {"species": "RuCl2", "spin_in_ωB97M-V": "quintet", "spins_relaxed_in_DFT": ["singlet", "triplet", "quintet"], "other_low_spins'_electronic_energies_over_it_kJ_per_mol": {"broken-symmetry triplet": {"ωB97M-V": 76.1, "PBE0-D3(BJ)": 76.2, "r²SCAN-D4": 71.0, "ωB97M(2)": 81.5}}, "in_PBE0-D3(BJ)": {"ligands": [{"ligand": "Cl", "count": 2, "distances_Å": {"Ru–Cl": [2.234]}, "summed_bond_order": 0.81, "intrinsic_charge_e": -0.47}], "centre's_charge_e": {"intrinsic": 0.93, "Bader": 1.05}, "atoms_Å": "Ru 0.000 0.000 0.000; Cl 1.678 0.376 1.426; Cl -1.678 -0.375 -1.425"}}, {"species": "Cl", "spin_in_ωB97M-V": "doublet"}], "relaxed_again_in_plane_waves": {"method": "From the same search, relaxed in rev-vdW-DF2 with the spin held, and with vibrations by finite differences. Its entropy is harmonic, at 1 bar, with softer modes raised to 50 cm⁻¹.", "species": [{"species": "RuCl3", "in_rev-vdW-DF2": {"spin": "quartet", "entropy_at_298_K_J_per_mol_K": 360, "wavenumbers_cm⁻¹_(imaginary_as_negative)": "78 87 100 362 415 416"}, "other_low_spins'_electronic_energies_over_it_kJ_per_mol": {"doublet": {"rev-vdW-DF2": 29.9, "r²SCAN+rVV10": 49.7, "optB88-vdW": 30.9, "RPBE": 35.9}, "sextet": {"rev-vdW-DF2": 53.6, "r²SCAN+rVV10": 33.1, "optB88-vdW": 53.2, "RPBE": 39.1}}}]}, "notes_on_the_results": {"doubts": ["The DFT code warned of RuCl3 in CCSD(T) (reference not lowest), so that method's value is less sure.", "RuCl2 has a degenerate ground state, whose spin–orbit lowering (about 12 kJ/mol to first order) is treated only roughly, and may be off by half or more. Every method shares that error."]}, "run_times": ["search over shapes, conformers and spins, with the learned potential OrbMol-v2, 2 runs (3 to 4 atoms): 15 to 36 s each on 4 vCPUs (AMD EPYC).", "rev-vdW-DF2 relaxations and vibrations in plane waves, in the DFT code (4 atoms): 2,902 s on 8 vCPUs (AMD EPYC).", "single points in four functionals in plane waves, in the DFT code, 6 runs (1 to 4 atoms): 64 to 276 s each on 8 vCPUs (AMD EPYC).", "PBE0-D3(BJ) relaxations and vibrations, in the DFT code, 3 runs (1 to 4 atoms): 5 to 4,502 s each on 4 vCPUs (AMD EPYC).", "single points in four functionals, with PBE0's charges and bond orders, in the DFT code, 6 runs (1 to 4 atoms): 4 to 305 s each on 4 vCPUs (AMD EPYC).", "survey of the ways to fall apart, with the learned potential OrbMol-v2 (4 atoms): 25 s on 4 vCPUs (Intel Xeon).", "PBE0 single points without and with spin–orbit coupling, in the DFT code, 3 runs (2 to 4 atoms): 3 to 74 s each on 4 vCPUs (AMD EPYC).", "CCSD(T) in a triple-zeta basis, and MP2 in a quadruple-zeta one, in the DFT code, 3 runs (3 to 4 atoms): 51 to 276 s each on 8 vCPUs (AMD EPYC).", "CCSD(T) in a triple-zeta basis, and MP2 in a quadruple-zeta one, in the DFT code (1 atoms): 3 s on 4 vCPUs (AMD EPYC)."]}